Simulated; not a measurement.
{"material": "amorphous SiO₂/largely crystalline HfO₂ with an oxide layer of 75% Sm and 25% Ta", "family": "dipole layers between amorphous silica and largely crystalline hafnia", "design": {"dopant": "Sm", "codopant": "Ta", "share": 25}, "added_cations_1e14_per_cm2": {"Sm": 5.44, "Ta": 1.81}, "method": "Learned potentials made this structure. NEP89 quenched the two films, and PET-MAD relaxed them, and then, with every mass set to 25 u, melted the middle of the stack at 5000 K, held it at 3200 K for 4.5 ps, cooled it to 1400 K in 9 ps and then to 100 K, and relaxed it. r²SCAN in our DFT code at 500 eV (PAW, Γ point, dipole correction) then relaxed it for up to 12 steps, towards 0.12 eV/Å. Atoms tagged 0 stayed where the potentials put them, and those tagged 2 moved as one body. The undoped stacks' and crystalline oxides' values were calculated beforehand in our DFT code, with the same PAW files. A threshold shift is the vacuum step of a blank, which is the same stack with a layer of HfO₂, less this stack's. The learned potential is poor for open 4f shells, so it melted Y in place of Sm, and only the DFT relaxation tells the two apart. There Sm is trivalent, with its 4f electrons held in the core, so their levels are left out of the gap.", "check_against_measurements": "This method missed its check: for six elements, differences between mean shifts were 0.32 V off, where 0.25 was allowed and predicting no change gives 0.44. That supports a large change's direction, and not its size. The other quantities are unchecked. No measured shift was compared for Sm.", "limits": "There is no silicon channel, gate metal or fixed charge, and the layer was put at the interface by hand. The potentials have no explicit long-range electrostatics. PET-MAD's energies favour large dipoles more than r²SCAN's do, so it probably exaggerates differences between layers. The slab's free faces can set its gap. The melt's height is fixed by an assumed volume for each oxide, which the added thickness mostly repeats.", "note": "This is one small glass. Its step scatters from glass to glass by 0.6 to 1.2 V, depending on the layer, so only the mean of many is a prediction. A state's shares are as our DFT code divides it among the atoms, and another division would give other shares.", "caution": "Some of these results are doubtful; see the notes after them.", "zero_of_the_shifts": "The blank only adds HfO₂ to HfO₂, which should shift nothing, yet its vacuum step lies 0.26 ± 0.05 V from that of the stack with no layer, for an unknown cause. So the zero of these shifts is unsure by about that much, and those from the blank were mostly more negative than the measured ones.", "threshold_shift_of_all_cells_V": {"mean": -0.351, "standard_error": 0.07, "cells": 128, "mean_from_the_stack_with_no_layer": -0.087}, "r2SCAN": {"vacuum_step_hafnia_less_silica_eV": -1.053, "slab_gap_eV": 4.093, "highest_filled_state_shares": {"O": 0.96, "Si": 0.02, "Hf": 0.0, "Sm": 0.02, "Ta": 0.0}, "lowest_empty_state_shares": {"O": 0.4, "Si": 0.0, "Hf": 0.59, "Sm": 0.0, "Ta": 0.0}, "threshold_shift_V": -0.54, "largest_force_left_eV_per_angstrom": 0.114, "dopants": {"Sm": {"effective_coordination_number": 5.41, "oxygen_bond_angstrom": 2.338, "share_of_its_oxygens_on_Si": 0.46, "share_of_its_oxygens_on_Hf": 0.43}, "Ta": {"effective_coordination_number": 4.98, "oxygen_bond_angstrom": 1.949, "share_of_its_oxygens_on_Si": 0.09, "share_of_its_oxygens_on_Hf": 0.64}}, "Si_O_Si_bridges": 42, "oxygens_on_one_Si": 12, "O_O_bonds": 0}, "structure_from_the_learned_potentials": {"cell_angstrom": [10.5, 10.5, 29.0], "elements": "O O O Si O Si O Si O O O Si Si O Si O Si O O Si O O O Si Si O O O Si Si O Si O Si O Si O Si O Si O O Si O Si O O O O Si O O O O O O O O O O Si O Si O Si O O O O O Si O O O O O Hf O Hf Hf Hf Hf O O O O Hf O O Hf O O Hf O O Hf O O Hf O O O Hf O O O O Hf O Hf Hf O O O Hf O Hf O Hf O Hf O O Hf O O O O O O O O O O Hf Hf O Hf O Hf O O Hf O O O O O O O O Sm Ta O Sm O Sm Ta Sm O O O Sm O Sm O", "tags": "0001011001011100000101101101110001101010100110110100101011000011010100011111211122112121222222122211211121212212221112121112222121121121221221121111111111111111111111", "positions_angstrom": [[5.747, 2.725, 7.415], [1.735, 3.892, 5.446], [0.318, 4.396, 7.593], [6.215, 3.115, 8.924], [6.294, 5.914, 7.275], [5.271, 4.453, 11.438], [2.012, 3.905, 9.51], [0.259, 4.372, 5.965], [9.318, 0.576, 5.185], [1.539, 6.101, 11.892], [5.131, 6.697, 5.179], [6.897, 6.46, 16.896], [0.842, 4.875, 9.067], [2.294, 0.78, 11.945], [8.843, 1.992, 5.845], [10.344, 5.91, 5.562], [7.461, 5.685, 8.377], [9.013, 8.357, 5.824], [1.593, 8.544, 7.549], [7.795, 9.75, 12.543], [6.5, 4.325, 5.224], [5.606, 8.828, 9.589], [7.077, 7.274, 15.558], [5.953, 2.95, 5.826], [1.513, 7.992, 9.067], [6.924, 8.536, 11.798], [3.918, 0.04, 8.411], [10.252, 4.896, 10.33], [0.434, 4.946, 11.833], [4.228, 8.929, 8.773], [9.634, 3.344, 5.355], [9.035, 6.769, 6.026], [1.346, 0.962, 8.217], [0.533, 3.574, 13.836], [6.476, 3.407, 11.931], [6.416, 5.857, 5.646], [0.405, 8.722, 9.977], [2.049, 9.017, 6.066], [6.591, 1.82, 9.827], [10.226, 0.905, 8.248], [7.188, 6.636, 9.667], [4.352, 7.884, 7.518], [3.193, 3.701, 6.174], [1.336, 6.422, 8.914], [6.975, 8.168, 10.181], [0.735, 9.336, 5.209], [3.006, 8.34, 9.733], [3.943, 4.094, 12.327], [9.304, 1.963, 7.414], [6.331, 1.833, 11.456], [8.743, 6.346, 7.599], [9.842, 10.011, 7.521], [5.176, 0.453, 14.532], [4.4, 3.028, 5.261], [8.271, 8.992, 9.653], [3.531, 5.275, 6.655], [5.046, 3.859, 9.844], [1.814, 4.102, 14.623], [7.236, 1.981, 5.51], [2.794, 10.474, 6.174], [9.833, 9.723, 5.921], [7.792, 6.409, 5.071], [9.604, 9.624, 10.341], [7.3, 0.755, 12.131], [3.943, 6.858, 6.282], [9.812, 0.657, 9.794], [7.516, 4.09, 8.694], [4.196, 6.654, 14.211], [2.828, 7.73, 5.468], [3.059, 2.506, 7.297], [2.815, 0.906, 7.526], [7.549, 9.57, 14.118], [0.853, 10.444, 18.774], [5.894, 2.756, 20.284], [7.496, 10.211, 18.301], [3.877, 9.051, 12.974], [0.501, 5.606, 23.498], [3.992, 3.582, 18.864], [9.222, 4.087, 18.58], [0.367, 1.566, 19.837], [2.252, 8.271, 22.394], [7.5, 5.607, 23.498], [0.487, 7.946, 18.216], [4.014, 7.788, 18.302], [7.502, 6.859, 21.915], [9.21, 0.339, 20.018], [9.25, 8.27, 22.397], [2.574, 10.012, 16.596], [7.499, 4.135, 22.111], [5.748, 3.019, 22.401], [0.5, 9.386, 22.111], [9.249, 4.459, 23.926], [7.502, 0.355, 23.504], [7.498, 1.608, 21.923], [5.831, 0.2, 20.232], [0.5, 0.354, 23.505], [5.755, 9.708, 23.926], [2.25, 4.457, 23.928], [4.135, 0.972, 16.246], [2.186, 2.465, 20.178], [7.503, 9.388, 22.107], [5.812, 5.445, 19.543], [7.457, 6.618, 19.809], [5.298, 1.455, 17.998], [5.745, 1.651, 23.877], [9.14, 8.044, 20.103], [2.249, 6.899, 23.866], [0.55, 6.583, 19.741], [5.75, 6.902, 23.868], [3.999, 5.607, 23.497], [5.706, 3.633, 17.814], [3.997, 4.134, 22.108], [9.248, 9.706, 23.929], [9.252, 1.649, 23.877], [2.323, 9.005, 18.291], [0.217, 2.657, 18.087], [5.564, 9.343, 18.704], [2.248, 1.647, 23.879], [9.515, 9.464, 18.56], [5.748, 4.461, 23.923], [4.191, 1.642, 19.785], [0.458, 5.098, 18.269], [5.753, 7.958, 20.311], [2.248, 3.016, 22.403], [0.5, 6.858, 21.913], [4.001, 6.859, 21.913], [2.253, 9.705, 23.924], [5.336, 6.038, 11.445], [9.253, 6.9, 23.87], [9.225, 2.841, 20.252], [2.194, 7.937, 20.255], [0.5, 1.607, 21.921], [2.352, 5.4, 19.745], [10.346, 2.354, 14.623], [9.248, 3.019, 22.402], [4.074, 6.487, 19.832], [3.997, 1.608, 21.921], [5.753, 8.271, 22.394], [9.178, 5.487, 20.051], [4.003, 0.354, 23.504], [4.005, 9.387, 22.11], [7.612, 2.78, 18.11], [7.393, 1.365, 19.756], [0.5, 4.134, 22.111], [8.023, 5.517, 17.691], [1.072, 3.39, 12.19], [5.454, 9.672, 16.628], [4.78, 1.401, 11.774], [5.655, 5.408, 16.755], [10.047, 4.805, 13.223], [2.728, 1.148, 14.628], [3.819, 4.655, 14.992], [3.657, 0.403, 13.119], [2.551, 2.214, 17.206], [0.884, 1.165, 16.132], [2.84, 5.018, 16.961], [3.483, 6.927, 12.183], [2.151, 3.91, 18.174], [7.488, 0.142, 16.044], [9.314, 9.636, 11.945], [6.891, 7.64, 18.098], [4.978, 2.956, 16.026], [5.457, 8.406, 14.644], [3.629, 10.272, 19.15], [2.803, 2.688, 11.013], [9.549, 10.341, 16.671]]}, "structure_after_r2SCAN": {"cell_angstrom": [10.5, 10.5, 29.0], "elements": "O O O Si O Si O Si O O O Si Si O Si O Si O O Si O O O Si Si O O O Si Si O Si O Si O Si O Si O Si O O Si O Si O O O O Si O O O O O O O O O O Si O Si O Si O O O O O Si O O O O O Hf O Hf Hf Hf Hf O O O O Hf O O Hf O O Hf O O Hf O O Hf O O O Hf O O O O Hf O Hf Hf O O O Hf O Hf O Hf O Hf O O Hf O O O O O O O O O O Hf Hf O Hf O Hf O O Hf O O O O O O O O Sm Ta O Sm O Sm Ta Sm O O O Sm O Sm O", "tags": "0001011001011100000101101101110001101010100110110100101011000011010100011111211122112121222222122211211121212212221112121112222121121121221221121111111111111111111111", "positions_angstrom": [[5.747, 2.725, 7.415], [1.735, 3.892, 5.446], [0.318, 4.396, 7.593], [6.289, 3.043, 8.906], [6.294, 5.914, 7.275], [5.309, 4.241, 11.418], [2.11, 4.098, 9.484], [0.259, 4.372, 5.965], [9.318, 0.576, 5.185], [1.237, 5.758, 11.999], [5.131, 6.697, 5.179], [6.767, 5.708, 16.321], [0.806, 4.882, 9.062], [2.392, 0.394, 11.437], [8.843, 1.992, 5.845], [10.344, 5.91, 5.562], [7.461, 5.685, 8.377], [9.013, 8.357, 5.824], [1.593, 8.544, 7.549], [7.887, 9.626, 12.512], [6.5, 4.325, 5.224], [5.613, 8.842, 9.568], [7.039, 6.382, 14.93], [5.953, 2.95, 5.826], [1.492, 8.009, 9.057], [6.957, 8.452, 11.754], [3.918, 0.04, 8.411], [10.15, 4.643, 10.218], [0.246, 4.548, 11.752], [4.224, 8.92, 8.772], [9.634, 3.344, 5.355], [9.035, 6.769, 6.026], [1.346, 0.962, 8.217], [0.257, 2.91, 13.541], [6.472, 3.191, 11.936], [6.416, 5.857, 5.646], [0.43, 8.792, 9.945], [2.049, 9.017, 6.066], [6.754, 1.741, 9.752], [10.226, 0.905, 8.248], [7.185, 6.646, 9.648], [4.352, 7.884, 7.518], [3.193, 3.701, 6.174], [1.159, 6.466, 8.988], [6.991, 8.178, 10.132], [0.735, 9.336, 5.209], [3.004, 8.274, 9.683], [3.89, 3.857, 12.157], [9.304, 1.963, 7.414], [6.403, 1.651, 11.366], [8.743, 6.346, 7.599], [9.842, 10.011, 7.521], [5.181, -0.036, 14.071], [4.4, 3.028, 5.261], [8.271, 9.032, 9.616], [3.531, 5.275, 6.655], [5.084, 3.696, 9.817], [1.457, 3.177, 14.579], [7.236, 1.981, 5.51], [2.794, 10.474, 6.174], [9.833, 9.723, 5.921], [7.792, 6.409, 5.071], [9.617, 9.643, 10.312], [7.378, 0.619, 12.092], [3.943, 6.858, 6.282], [9.806, 0.686, 9.79], [7.516, 4.09, 8.694], [3.976, 6.222, 13.978], [2.828, 7.73, 5.468], [3.059, 2.506, 7.297], [2.815, 0.906, 7.526], [7.7, 9.283, 14.038], [0.84, 9.722, 18.312], [5.863, 2.085, 19.697], [7.41, 9.476, 17.862], [3.876, 8.622, 12.532], [0.431, 4.905, 22.927], [3.954, 2.961, 18.366], [9.154, 3.377, 18.032], [0.308, 0.861, 19.287], [2.182, 7.569, 21.823], [7.43, 4.906, 22.927], [0.41, 7.274, 17.621], [3.942, 7.108, 17.748], [7.432, 6.158, 21.344], [9.162, -0.352, 19.492], [9.18, 7.569, 21.826], [2.472, 9.381, 16.003], [7.429, 3.434, 21.54], [5.678, 2.318, 21.83], [0.43, 8.684, 21.54], [9.179, 3.758, 23.355], [7.432, -0.347, 22.933], [7.428, 0.907, 21.352], [5.705, -0.486, 19.708], [0.43, -0.348, 22.934], [5.685, 9.006, 23.355], [2.18, 3.756, 23.357], [4.077, 0.335, 15.8], [2.121, 1.792, 19.634], [7.433, 8.687, 21.536], [5.733, 4.76, 19.039], [7.361, 5.928, 19.257], [5.339, 0.827, 17.484], [5.675, 0.95, 23.306], [9.107, 7.333, 19.562], [2.179, 6.198, 23.295], [0.441, 5.938, 19.178], [5.68, 6.201, 23.297], [3.929, 4.905, 22.926], [5.717, 3.028, 17.38], [3.927, 3.432, 21.537], [9.178, 9.004, 23.358], [9.182, 0.948, 23.306], [2.255, 8.33, 17.662], [0.206, 2.0, 17.563], [5.483, 8.638, 18.163], [2.178, 0.946, 23.308], [9.461, 8.8, 18.009], [5.678, 3.76, 23.352], [4.118, 0.972, 19.205], [0.356, 4.431, 17.759], [5.683, 7.256, 19.744], [2.178, 2.315, 21.832], [0.43, 6.157, 21.342], [3.931, 6.158, 21.342], [2.183, 9.003, 23.353], [5.435, 5.808, 11.477], [9.183, 6.199, 23.299], [9.166, 2.152, 19.691], [2.129, 7.24, 19.665], [0.43, 0.905, 21.35], [2.233, 4.684, 19.297], [9.963, 1.605, 14.028], [9.178, 2.317, 21.831], [3.957, 5.784, 19.259], [3.927, 0.906, 21.35], [5.683, 7.569, 21.823], [9.053, 4.794, 19.46], [3.932, -0.347, 22.933], [3.935, 8.685, 21.539], [7.635, 1.95, 17.509], [7.315, 0.62, 19.251], [0.43, 3.432, 21.54], [7.76, 4.605, 17.118], [0.989, 3.012, 11.954], [5.372, 9.081, 16.138], [4.855, 1.158, 11.514], [5.421, 4.786, 16.298], [9.795, 4.195, 13.048], [2.742, 0.67, 14.143], [3.681, 4.093, 14.646], [3.708, -0.033, 12.672], [2.597, 1.554, 16.808], [0.814, 0.648, 15.585], [2.714, 4.492, 16.609], [3.285, 6.506, 11.929], [2.074, 3.259, 17.725], [7.353, 0.079, 15.826], [9.393, 9.542, 11.908], [6.854, 6.901, 17.498], [4.998, 2.334, 15.587], [5.588, 7.87, 14.115], [3.587, 9.631, 18.47], [2.835, 2.442, 10.685], [9.47, 9.911, 16.325]]}, "notes_on_the_results": {"known_limit": "Where our DFT code holds a lanthanide's 4f shell in the core, it uses pslibrary's PAW files with an added f projector. That projector was set by agreement with VASP, so a repeat in VASP isn't wholly independent. "}, "run_times": ["melt and quench of 2 cells with the learned potential PET-MAD, 64 runs (166 atoms): 3,091 to 5,809 s each on 4 vCPUs (AMD EPYC, Intel Xeon).", "r²SCAN relaxation in our DFT code, 128 runs (166 atoms): 147 to 1,119 s each on 16 vCPUs (AMD EPYC, Intel Xeon).", "HSE06 single point in our DFT code, 4 runs (166 atoms): 480 to 665 s each on 16 vCPUs (AMD EPYC)."]}